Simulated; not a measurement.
{"material": "amorphous Sb₂₂Te₆₅Se₁₃", "family": "selector and phase-change alloys", "design": {"base": "Te", "second": "Se", "second_percent": 13, "third": "Sb", "third_percent": 22, "fourth": null, "fourth_percent": 0}, "nominal_atomic_percent": {"Sb": 22.0, "Se": 13.0, "Te": 65.0}, "method": "One cell of this glass, which learned potentials quenched from the melt and DFT then relaxed. One cell's values scatter about the glass's. The melts were cooled under a load, which was chosen to bring six trial glasses near their measured densities. So fast a quench leaves more disorder than a real glass has, and the composition may really crystallise or unmix. VASP then calculated the cells in r²SCAN+rVV10 at one k-point, without spin. A cell counts as relaxed if no force is over 0.15 eV/Å. A learned potential proposes how the ions follow a strain or a field, and directions in which it slides are pinned. That can leave one cell's modulus a fifth too high. The moduli are Voigt's averages, an upper bound. Neighbours are counted within 0.4 Å of the sum of their covalent radii but not across four-membered rings, and their means are over the atoms. The mean bond length averages each kind of bond's median. The formation energy is from the elements' crystals and molecules, whose runs had their own cutoff and k-meshes, with no correction. The electrons' responses are plain r²SCAN's. The spectrum is of independent electrons on a finer mesh, with the empty bands raised by HSE06's shift. Tauc's line is fitted where α is 100,000 to 400,000 per cm. The index is at 1550 nm, from that spectrum alone. The index leaves out the defects' absorption, below the Tauc gap or under 0.25 eV in r²SCAN. A nearly gapless cell's index can be a fifth from the others'.", "check_against_measurements": {"summary": "Against measurements on chalcogenide films and glasses, this method's mean error, and its root-mean-square error in a change, were: density 3% low and 4% (32 cases, and 1 with no value); Young's modulus 14% low and 20% (32 cases); index 7% high and 11% (18 cases); dielectric constant κ 4% high and 24% (8 cases, and 2 with no value); Tauc gap 22% low and 29% (27 cases). Over amorphous materials of all sorts, they were 1% high and 2% for 50 bond lengths, and 1% high and 13% for 53 coordination numbers. Between like materials the Tauc gap did no better than predicting no change. There were too few cases to judge dielectric constant κ. No formation energy or thermal conductivity was compared.", "properties": {"density": {"bar": "met", "least_change_taken_as_resolved": "10%"}, "Young's modulus": {"bar": "missed, with an error in a change of 20%, against a bar of 13% and 44% for predicting no change", "least_change_taken_as_resolved": "22%"}, "refractive index": {"bar": "missed, with an error in a change of 11%, against a bar of 3.5% and 22% for predicting no change", "least_change_taken_as_resolved": "13%"}, "mean bond length": {"bar": "missed, with an error in a change of 2.7% among films, against a bar of 2% and 22% for predicting no change", "least_change_taken_as_resolved": "4%"}, "mean coordination number": {"bar": "missed, with an error in a change of 13% (15% among films), against a bar of 10% and 69% for predicting no change", "least_change_taken_as_resolved": "17%"}}, "failed": {"Tauc gap, between like materials": "an error in a change of 29%, against a bar of 9% and 24% for predicting no change"}}, "atoms_in_the_cell": {"Sb": 22, "Se": 13, "Te": 65}, "density_g_per_cm3": 5.743, "youngs_modulus_gpa": 18.978, "mean_coordination": 2.38, "mean_bond_length_angstrom": 2.802, "formation_energy_ev_per_atom": 0.023, "bulk_modulus_gpa": 16.266, "shear_modulus_gpa": 7.268, "failures": [], "structure_from_the_learned_potential": {"cubic_cell_side_angstrom": 14.965, "positions_angstrom": {"Sb": [[11.504, 10.218, 1.139], [12.193, 8.285, 9.795], [12.78, 4.031, 8.166], [0.318, 3.734, 12.162], [6.371, 0.969, 10.854], [9.958, 7.777, 13.969], [3.386, 1.41, 7.077], [7.238, 5.047, 11.236], [0.931, 11.942, 10.472], [3.721, 9.202, 9.418], [0.953, 4.903, 0.935], [12.732, 0.481, 10.8], [4.227, 5.42, 8.739], [1.205, 7.561, 12.882], [0.059, 12.286, 1.805], [6.184, 8.755, 12.795], [3.364, 12.097, 14.216], [13.231, 12.459, 7.822], [0.804, 4.174, 5.914], [11.425, 5.167, 1.221], [5.615, 8.889, 5.994], [10.145, 0.238, 7.219]], "Se": [[0.282, 14.773, 0.752], [12.306, 12.774, 0.939], [14.364, 6.138, 11.654], [10.358, 7.456, 1.756], [2.812, 12.221, 2.084], [12.904, 3.072, 10.859], [0.837, 12.834, 7.978], [1.086, 9.339, 9.885], [14.295, 3.243, 14.491], [0.221, 0.092, 11.642], [3.484, 7.625, 7.252], [3.963, 6.967, 10.888], [12.051, 9.465, 13.713]], "Te": [[1.239, 0.271, 4.52], [14.234, 13.256, 4.525], [12.678, 6.232, 6.009], [9.663, 0.395, 4.359], [0.79, 5.226, 8.625], [7.057, 5.767, 8.495], [5.279, 3.529, 1.384], [13.069, 11.812, 10.583], [10.634, 11.814, 4.381], [9.999, 11.689, 8.64], [8.642, 2.422, 13.828], [3.881, 9.262, 14.432], [9.934, 2.996, 7.769], [12.989, 0.348, 7.681], [6.434, 6.881, 2.026], [3.993, 12.204, 7.848], [8.021, 10.387, 14.215], [11.935, 0.809, 2.828], [6.797, 11.941, 7.851], [6.243, 1.892, 3.539], [2.895, 2.221, 1.144], [14.315, 7.813, 7.751], [6.793, 14.941, 6.13], [6.924, 9.13, 8.465], [1.632, 2.299, 9.048], [6.461, 6.306, 5.162], [11.822, 0.944, 13.749], [11.087, 5.241, 13.4], [12.936, 10.372, 4.848], [6.058, 1.033, 13.869], [10.993, 5.76, 9.521], [2.842, 9.293, 2.64], [14.413, 7.238, 0.172], [3.417, 12.295, 5.102], [12.658, 3.039, 4.287], [6.138, 1.995, 7.955], [2.718, 5.304, 13.756], [8.906, 2.696, 11.038], [0.679, 11.162, 13.792], [4.878, 3.449, 11.233], [8.382, 9.987, 4.441], [1.806, 10.013, 5.151], [9.209, 14.23, 10.808], [3.088, 0.6, 13.476], [9.315, 3.766, 4.637], [6.596, 12.891, 3.383], [4.718, 12.01, 11.493], [6.896, 6.417, 14.193], [13.931, 13.795, 13.755], [4.595, 14.751, 2.689], [9.231, 8.184, 11.063], [0.568, 6.509, 4.354], [3.563, 3.802, 5.57], [3.666, 14.515, 10.811], [3.117, 6.442, 3.087], [6.404, 9.604, 2.461], [9.273, 6.497, 5.302], [10.802, 9.288, 7.557], [0.255, 2.533, 3.213], [8.996, 3.749, 1.811], [13.922, 9.27, 2.399], [8.968, 10.972, 11.391], [10.384, 13.584, 13.253], [8.423, 13.585, 1.394], [6.692, 13.12, 14.201]]}}, "structure_relaxed_by_dft": {"cubic_cell_side_angstrom": 15.139, "positions_angstrom": {"Sb": [[11.36, 10.487, 1.31], [12.77, 8.245, 9.966], [12.857, 4.028, 8.406], [0.285, 3.71, 12.366], [6.483, 0.978, 10.771], [10.034, 7.993, 14.104], [3.277, 1.293, 6.771], [6.898, 5.037, 11.309], [1.06, 12.073, 10.867], [3.855, 9.26, 9.515], [0.98, 4.995, 0.904], [12.896, 0.523, 10.881], [4.277, 5.601, 8.618], [1.373, 7.558, 13.055], [15.026, 12.377, 1.758], [6.154, 8.946, 12.983], [3.206, 12.091, 14.511], [13.742, 12.586, 8.015], [0.831, 4.156, 5.947], [11.582, 5.6, 1.447], [5.861, 9.22, 5.777], [10.394, 0.241, 7.436]], "Se": [[0.268, 14.897, 0.694], [12.448, 12.933, 1.015], [14.735, 6.164, 11.719], [10.097, 7.723, 1.674], [2.901, 12.452, 1.918], [13.002, 3.115, 11.123], [1.077, 13.27, 8.509], [1.245, 9.583, 10.031], [14.316, 3.466, 14.691], [0.175, 0.233, 11.919], [3.511, 7.833, 7.322], [4.048, 6.995, 10.91], [12.018, 9.771, 14.051]], "Te": [[1.327, 0.217, 4.618], [13.55, 13.644, 4.659], [12.901, 6.204, 6.231], [9.636, 0.427, 4.606], [1.04, 4.999, 8.739], [7.25, 5.84, 8.651], [5.218, 3.545, 1.236], [13.345, 11.914, 10.719], [11.011, 12.261, 4.811], [10.355, 11.798, 8.896], [8.752, 2.17, 13.998], [4.016, 9.283, 14.834], [10.166, 2.973, 8.001], [13.281, 0.316, 7.896], [6.378, 6.869, 1.878], [4.3, 12.498, 7.918], [8.087, 10.458, 14.435], [12.335, 0.487, 3.034], [7.033, 12.014, 7.788], [6.315, 1.992, 3.304], [2.837, 2.177, 1.023], [14.62, 7.742, 7.819], [7.139, 15.033, 6.079], [7.081, 9.24, 8.349], [1.569, 2.139, 8.887], [6.381, 6.516, 5.076], [11.63, 0.926, 13.997], [11.411, 5.525, 13.777], [12.329, 9.845, 5.182], [6.014, 0.868, 13.917], [11.247, 5.896, 9.81], [2.659, 9.476, 2.772], [14.963, 7.495, 0.293], [3.498, 12.588, 5.265], [12.981, 2.852, 4.262], [6.298, 1.86, 7.893], [2.807, 5.222, 13.883], [8.891, 2.942, 11.319], [0.511, 11.124, 14.291], [4.708, 3.276, 10.985], [8.227, 10.04, 4.29], [1.648, 10.519, 5.153], [9.449, 14.447, 10.739], [3.13, 0.449, 13.618], [9.5, 3.928, 4.694], [6.725, 13.015, 3.168], [5.267, 12.226, 11.523], [6.994, 6.576, 14.302], [13.94, 14.192, 13.912], [4.717, 14.915, 2.57], [9.287, 8.344, 11.204], [0.54, 6.547, 4.454], [3.623, 3.826, 5.571], [3.863, 14.545, 10.938], [3.079, 6.673, 3.192], [6.336, 9.675, 2.243], [9.173, 6.662, 5.132], [10.891, 9.223, 8.034], [0.496, 2.474, 3.247], [9.397, 3.793, 1.905], [13.658, 9.573, 2.671], [9.021, 11.11, 11.439], [10.479, 13.627, 13.178], [8.541, 13.748, 1.22], [6.697, 13.184, 14.207]]}}, "run_times": ["melt and quench on a learned NEP in LAMMPS, and an anneal on PET-MAD-S 1.6, 6 runs (100 atoms): 1,063 to 1,409 s each on 4 vCPUs (AMD EPYC).", "r²SCAN+rVV10 relaxation in VASP, 6 runs (100 atoms): 911 to 2,471 s each on 16 vCPUs (AMD EPYC, Intel Xeon).", "a step, with no result, 4 runs: 87 to 248 s each on 16 vCPUs (AMD EPYC, Intel Xeon).", "r²SCAN+rVV10 elastic constants in VASP, 6 runs (100 atoms): 1,012 to 3,352 s each on 16 vCPUs (AMD EPYC, Intel Xeon).", "HSE06 levels in VASP, 4 runs (100 atoms): 207 to 314 s each on 16 vCPUs (AMD EPYC, Intel Xeon).", "r²SCAN optical spectrum in VASP, 4 runs (100 atoms): 469 to 1,017 s each on 16 vCPUs (AMD EPYC, Intel Xeon)."]}